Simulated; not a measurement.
{"formula": "WS2", "space_group": "P6_3/mmc", "property": "a dopant's or impurity's charge states, levels and formation energy", "of": {"defect": "Si on S's site"}, "series": ["Guests on S's site in WS2 (P6_3/mmc)", "Si on S's site in different crystals"], "results": {"r²SCAN+rVV10": {"method": {"name": "r²SCAN+rVV10 supercell at one k-point, searched from several starting structures in PBEsol, corrected for its size, and set against HSE06's band edges, with the energies of the states that are stable or nearly so from a larger supercell of 114 atoms at four k-points", "program": "VASP 6.6.1 for the supercells and the alignment of the band edges, and our DFT code for the host's permittivities, gap in HSE06 and competing phases, with our own scripts for the search, the relaxations and the size correction", "known_error": "As it's run here, against 16 measured levels of s and p elements on a site (12 in Si or Ge), this method was 0.09 eV off on average, or 7% of the gap (34% at worst), where guessing mid-gap is 31% off. That passed our mark. It gave no value for 2 more. The tests of the method as it's run here weren't blind: the calculation, and our rules for which values count, were refined after results on those cases had been seen, though nothing was fitted to them. Formation energies were checked only for 8 interstitial 3d metals in Si, and were 0.43 eV (16%) from measured ones on average, and mostly too low.", "formation_energies": "They are VASP's, all raised by 0.01 eV, which is our DFT code's difference from it on single points at a charge of −1, each with its own elements. That is because VASP's PAW files here are lighter."}, "values": {"host_band_gap_in_HSE06_eV": 1.58, "stable_charges": [0, -1, -2], "further_charges_may_be_stable": true, "transition_levels": [{"charges": "0/-1", "above_valence_band_eV": null, "below_conduction_band_eV": null}, {"charges": "-1/-2", "above_valence_band_eV": 1.21, "below_conduction_band_eV": 0.37}], "formation_energy_with_fermi_level_at_valence_band_top_eV": {"0": null, "-1": 3.21, "-2": 4.42}, "formation_energy_with_fermi_level_in_mid_gap_eV": 2.42, "growth_for_these_energies": {"favours_the_defect": "most", "chemical_potentials_from_elements_at_0_K_eV": {"Si": -0.5, "S": -1.37}, "in_equilibrium_with": ["solid WSi₂ from the Materials Project"]}, "unpaired_electrons": {"-1": 1, "-2": 0}}, "bader_charges": {"method": "Bader's partition of r²SCAN+rVV10's density in our DFT code, on VASP's structures and spins, in units of e. They are usually much smaller than formal charges.", "by_the_cell's_charge": {"−1": {"guest": 0.16, "atom_that_it_replaces": -0.73, "nearest_neighbours": [{"element": "W", "count": 3, "mean_charge": 1.15, "in_the_perfect_crystal": 1.46}]}, "−2": {"guest": 0.04, "atom_that_it_replaces": -0.73, "nearest_neighbours": [{"element": "W", "count": 3, "mean_charge": 1.13, "in_the_perfect_crystal": 1.46}]}}}, "second_code": {"method": "Our DFT code repeated the stable states in r²SCAN+rVV10 as single points on VASP's structures and spins, with its own PAW files and its own energies of the elements. It then searched each for a lower electronic state, with the spin free and the atoms held. The structures, the band edges, any change in a larger supercell and any hydrogen-like estimate are taken from the first calculation, so those aren't checked.", "levels_above_valence_band": {"(−1/−2)": {"VASP_eV": 1.21, "dft_eV": 1.2, "difference_as_percent_of_the_gap": -0.6}}, "formation_energy_from_the_elements_in_mid_gap": {"VASP_eV": 3.28, "dft_eV": 3.29, "difference_as_percent": 0.4}, "search_by_charge": {"−1": "It found no state more than 0.05 eV lower.", "−2": "It found no state more than 0.05 eV lower."}}, "g0w0": {"method": "Our DFT code ran G₀W₀ from r²SCAN, without spin–orbit coupling, on the host's own cell, with a k-mesh of 5×5×2, and on the defect's closed shells, with the supercell's 54 sites and one k-point. A closed shell's quasiparticle gives the level with the atoms held, and our own code corrects that for the cell's size, taking its charge as a point. It also adds the change that treating the layers as dielectric slabs makes to r²SCAN+rVV10's level in that cell. VASP's energy of the relaxation that follows is added where an electron leaves, and subtracted where one arrives. A level that takes several electrons at once is the mean of its steps. These levels weren't converged in the cell's size or checked against measurements, and a d or f level can depend strongly on the functional from which G₀W₀ starts.", "host's_gap_eV": 1.58, "levels": {"(−1/−2)": {"r²SCAN+rVV10's_level_as_percent_of_HSE06's_gap": 77, "G₀W₀'s_level_above_its_valence_band_eV": 1.29, "as_percent_of_its_gap": 82, "steps": [{"from_charge": -2, "to_charge": -1, "G₀W₀'s_level_with_the_atoms_held_eV": 1.12, "r²SCAN+rVV10's_relaxation_energy_eV": 0.16, "change_in_a_larger_supercell_eV": 0.02}]}}}}, "HSE06": {"method": {"name": "HSE06 supercell at one k-point, with the atoms relaxed from where r²SCAN+rVV10 left them after a search in PBEsol, and corrected for its size, with r²SCAN+rVV10's changes of energy in a larger supercell of 114 atoms at four k-points", "program": "Our DFT code, after the semilocal runs in VASP 6.6.1, with our own scripts for the search, the relaxations and the size correction", "known_error": "As it's run here, against 18 measured levels of s and p elements on a site (13 in Si or Ge), this method was 0.08 eV off on average, or 9% of the gap (36% at worst), and mostly too high, where guessing mid-gap is 32% off. That passed our mark. The tests of the method as it's run here weren't blind: the calculation, and our rules for which values count, were refined after results on those cases had been seen, though nothing was fitted to them."}, "values": {"host_band_gap_eV": 1.59, "stable_charges": [0, -1, -2], "transition_levels": [{"charges": "0/-1", "above_valence_band_eV": 0.19, "below_conduction_band_eV": 1.4, "doubt": "Its hole may be widely spread, which in so small a cell makes it too deep"}, {"charges": "-1/-2", "above_valence_band_eV": 1.15, "below_conduction_band_eV": 0.44}]}}, "DD-RSH-CAM": {"method": {"name": "DD-RSH-CAM supercell at one k-point, with the atoms relaxed from where r²SCAN+rVV10 left them after a search in PBEsol, and corrected for its size, with r²SCAN+rVV10's changes of energy in a larger supercell of 114 atoms at four k-points", "program": "Our DFT code, after the semilocal runs in VASP 6.6.1, with our own scripts for the search, the relaxations and the size correction", "known_error": "As it's run here, against 16 measured levels of s and p elements on a site (13 in Si or Ge), this method was 0.10 eV off on average, or 10% of the gap (42% at worst), and mostly too high, where guessing mid-gap is 31% off. That passed our mark. It gave no value for 2 more. The tests of the method as it's run here weren't blind: the calculation, and our rules for which values count, were refined after results on those cases had been seen, though nothing was fitted to them."}, "values": {"host_band_gap_eV": 1.62, "stable_charges": [0, -1, -2], "transition_levels": [{"charges": "0/-1", "above_valence_band_eV": 0.27, "below_conduction_band_eV": 1.35, "doubt": "Its hole may be widely spread, which in so small a cell makes it too deep"}, {"charges": "-1/-2", "above_valence_band_eV": 1.14, "below_conduction_band_eV": 0.48}], "capture_of_a_carrier": {"check_of_the_relaxation_energy": {"method": "r²SCAN+rVV10 in VASP, on its own structures, corrected for each cell's size", "in_the_first_supercell_at_one_k_point_eV": 0.16, "in_114_atoms_with_four_k_points_eV": 0.14}, "charge_before": -2, "captures": "hole", "zero_phonon_line_eV": 1.14, "relaxation_energy_eV": 0.13, "mean_phonon_energy_meV": 39, "huang_rhys_factor": 3.4, "classical_barrier_to_nonradiative_capture_eV": 1.94, "emission_peak_if_radiative_eV": 1.01, "emission_width_at_300_K_eV": 0.21}}}}, "formation_energy_from_the_elements_in_mid_gap": {"about": "The guest comes from its element at 0 K, and any atom that it replaces returns to its own, so no compound limits their chemical potentials. The Fermi level is in the middle of HSE06's gap, and each method has its own lowest charge there. The elements have r²SCAN's structures and magnetic orders in each method, but for weak moments and moves worth under 0.05 eV, and any change that r²SCAN found in a larger supercell is added in each. Unless it's noted otherwise, the r²SCAN and rev-vdW-DF2 values are VASP's, shifted by our DFT code's difference from it on single points in r²SCAN. The HSE06 value comes from the same code and supercells as its levels, with no dispersion forces. The rev-vdW-DF2 value comes from single points in VASP on r²SCAN's structures and spins, at each charge within 0.5 eV of the lowest in r²SCAN. HSE06's and rev-vdW-DF2's formation energies haven't been checked against measurements.", "r²SCAN+rVV10": {"program": "VASP, shifted towards our DFT code", "charge": -1, "energy_eV": 3.29}, "HSE06": {"program": "our DFT code", "charge": -1, "energy_eV": 3.17, "by_charge_with_fermi_level_at_valence_band_top_eV": {"0": 3.77, "−1": 3.97, "−2": 5.12}}, "rev-vdW-DF2": {"program": "VASP, shifted towards our DFT code", "charge": -1, "energy_eV": 3.15}, "agreement": {"on_the_sign": "they agree", "spread_eV": 0.14, "spread_as_percent_of_the_mean_size": 4}}, "explaining_quantities": {"about": "These are for the first supercell, and the charges that came out stable, except those whose energy is only an estimate. Each functional relaxes from the last one's structure, and stops once it's predicted to gain under 8 meV more (16 in r²SCAN, after its first step), so distances may be a few hundredths of an Å off its own minimum, or still the last one's. One k-point can split bonds that should be equal, by as much as 6% for a soft centre in a narrow gap, and so a splitting of that size doesn't show a real distortion. A guest's move off its site may be false too. Orbitals are Kohn–Sham ones at the supercell's one k-point, which misses the band edges, and count from that functional's own valence-band top with no correction for the cell's charge, so they aren't transition levels. The nearest atoms needn't all be bonded.", "host_band_edges_on_r²SCAN+rVV10's_structure_with_the_mean_potentials_aligned": {"r²SCAN+rVV10": {"valence_band_top_eV": 0.0, "conduction_band_bottom_eV": 1.15}, "HSE06": {"valence_band_top_eV": -0.25, "conduction_band_bottom_eV": 1.33}}, "host_static_permittivity_in_r²SCAN_principal_values": [5.4, 13.3, 13.3], "r²SCAN+rVV10": {"moments_and_shares": "within VASP's atomic spheres", "nearest_atoms_of_the_replaced_atom_Å": {"W": [2.4, 2.41, 2.41]}, "by_charge": {"-1": {"nearest_atoms_Å": {"W": [2.46, 2.47, 2.47]}, "guest_off_its_site_Å": 0.09, "largest_move_of_a_host_atom_Å": 0.06, "the_cell's_moment_μB": 1, "moment_on_the_guest_μB": 0.24, "highest_filled_orbital": {"eV": 0.13, "percent_on_the_guest": 9}, "lowest_empty_orbital": {"eV": 0.97, "percent_on_the_guest": 21}}, "-2": {"no_atom_moved_in_this_functional": true, "nearest_atoms_Å": {"W": [2.53, 2.54, 2.55], "S": [3.16]}, "guest_off_its_site_Å": 0.23, "largest_move_of_a_host_atom_Å": 0.03, "the_cell's_moment_μB": 0, "highest_filled_orbital": {"eV": 0.59, "percent_on_the_guest": 20}, "lowest_empty_orbital": {"eV": 1.54, "percent_on_the_guest": 0}}}}, "HSE06": {"moments_and_shares": "Hirshfeld's and Voronoi's, in our DFT code", "nearest_atoms_of_the_replaced_atom_Å": {"W": [2.39, 2.4, 2.4]}, "by_charge": {"0": {"nearest_atoms_Å": {"W": [2.41, 2.42, 2.42]}, "guest_off_its_site_Å": 0.04, "largest_move_of_a_host_atom_Å": 0.09, "the_cell's_moment_μB": 0, "highest_filled_orbital": {"eV": -0.41, "percent_on_the_guest": 10}, "lowest_empty_orbital": {"eV": 0.59, "percent_on_the_guest": 33}}, "-1": {"nearest_atoms_Å": {"W": [2.45, 2.46, 2.47]}, "guest_off_its_site_Å": 0.09, "largest_move_of_a_host_atom_Å": 0.06, "the_cell's_moment_μB": 1, "moment_on_the_guest_μB": 0.49, "highest_filled_orbital": {"eV": 0.12, "percent_on_the_guest": 16}, "lowest_empty_orbital": {"eV": 1.35, "percent_on_the_guest": 35}}, "-2": {"no_atom_moved_in_this_functional": true, "nearest_atoms_Å": {"W": [2.52, 2.54, 2.54]}, "guest_off_its_site_Å": 0.23, "largest_move_of_a_host_atom_Å": 0.03, "the_cell's_moment_μB": 0, "highest_filled_orbital": {"eV": 0.63, "percent_on_the_guest": 33}, "lowest_empty_orbital": {"eV": 1.95, "percent_on_the_guest": 0}}}}, "DD-RSH-CAM": {"moments_and_shares": "Hirshfeld's and Voronoi's, in our DFT code", "nearest_atoms_of_the_replaced_atom_Å": {"W": [2.39, 2.4, 2.4]}, "by_charge": {"0": {"nearest_atoms_Å": {"W": [2.41, 2.43, 2.43]}, "guest_off_its_site_Å": 0.05, "largest_move_of_a_host_atom_Å": 0.09, "the_cell's_moment_μB": 0, "highest_filled_orbital": {"eV": -0.38, "percent_on_the_guest": 11}, "lowest_empty_orbital": {"eV": 0.66, "percent_on_the_guest": 32}}, "-1": {"no_atom_moved_in_this_functional": true, "nearest_atoms_Å": {"W": [2.45, 2.46, 2.46]}, "guest_off_its_site_Å": 0.09, "largest_move_of_a_host_atom_Å": 0.06, "the_cell's_moment_μB": 1, "moment_on_the_guest_μB": 0.47, "highest_filled_orbital": {"eV": 0.15, "percent_on_the_guest": 19}, "lowest_empty_orbital": {"eV": 1.33, "percent_on_the_guest": 35}}, "-2": {"nearest_atoms_Å": {"W": [2.53, 2.54, 2.54]}, "guest_off_its_site_Å": 0.22, "largest_move_of_a_host_atom_Å": 0.04, "the_cell's_moment_μB": 0, "highest_filled_orbital": {"eV": 0.63, "percent_on_the_guest": 33}, "lowest_empty_orbital": {"eV": 2.02, "percent_on_the_guest": 0}}}}}, "structure": {"host": {"relaxed_in": "r²SCAN+rVV10", "relaxed_by": "our DFT code", "cell": {"a": 3.17, "c": 12.494}, "sites": [["W", "2c", "1/3", "2/3", 0.25], ["S", "4f", "1/3", "2/3", 0.6249]], "starting_structure": "a measured one from the Crystallography Open Database"}, "defect_in_r²SCAN+rVV10": {"supercell_vectors_Å": [[9.511, 0.0, 0.0], [4.756, 8.237, 0.0], [0.0, 0.0, 12.494]], "the_16_nearest_atoms_from_the_guest_by_charge_Å": {"-1": [["W", -1.6, -0.92, 1.62], ["W", 1.61, -0.93, 1.62], ["W", 0.0, 1.86, 1.62], ["S", 0.0, 0.0, 3.15], ["S", 3.17, 0.0, 0.07], ["S", 1.58, 2.74, 0.07], ["S", -1.6, 2.75, 0.07], ["S", -3.18, 0.0, 0.06], ["S", -1.59, -2.75, 0.06], ["S", 1.58, -2.76, 0.07], ["S", -1.57, -0.91, -3.01], ["S", 0.01, 1.83, -3.01], ["S", 1.59, -0.91, -3.01], ["W", 3.18, 1.83, 1.62], ["W", -3.18, 1.83, 1.63], ["W", 0.0, -3.67, 1.63]], "-2": [["W", -1.57, -0.9, 1.76], ["W", 1.59, -0.91, 1.77], ["W", 0.0, 1.84, 1.77], ["S", 3.15, 0.0, 0.21], ["S", 1.57, 2.73, 0.21], ["S", -3.16, 0.0, 0.2], ["S", -1.58, -2.73, 0.21], ["S", 1.58, -2.74, 0.22], ["S", -1.58, 2.74, 0.22], ["S", 0.0, 0.0, 3.31], ["S", -1.57, -0.91, -2.87], ["S", 1.58, -0.91, -2.88], ["S", 0.0, 1.82, -2.88], ["W", 0.0, -3.66, 1.77], ["W", -3.17, 1.83, 1.77], ["W", 3.18, 1.84, 1.77]]}}}, "notes": {"on all the methods": ["Charges from +2 to −2 were calculated, in a supercell of 54 atoms whose images lie 9.5 Å apart. There, at one mean-value k-point, away from Γ, VASP relaxed 42 defect structures with PBEsol, and then, with r²SCAN+rVV10, the best at each charge that the defect held. A relaxation stops, often at its first step in the second functional, once it is predicted to gain under 4 meV more in the first or 8 meV in the second (16 after its first step), and that gain is counted. One that runs out of steps may have up to 50 meV left. The size correction (after Kumagai and Oba) uses a static permittivity of 5.4 to 13.3 by axis. That correction takes the crystal as uniform, and served for the search's comparisons of sites, structures and spins in PBEsol and r²SCAN+rVV10, and for relaxation energies. For the formation energies and levels it was then replaced, in each functional and supercell, by a like correction for a Gaussian charge in a stack of dielectric slabs, one for each layer, with 0.8 Å of vacuum between them and the same overall permittivities. That includes a dipole across the nearest gap between layers, whose size was matched to the far atoms' potentials. None of the tests against measurements used the slabs. Of the structures in PBEsol, 24 began from random distortions, at charges of +1, 0, −1 and −2. Where PBEsol left other forms near the best there, the lowest few were relaxed in r²SCAN+rVV10 too. That stage found no clearly lower state that is counted.", "Each layer's mean position in its plane was held, since in a supercell one defect can make whole layers slide, as it couldn't in a large crystal.", "Only the nearest neighbours are listed, so longer bonds may be left out.", "Every value leaves out spin–orbit coupling, which in r²SCAN+rVV10 narrows the host's gap by 0.05 eV (4%).", "The host was relaxed with its symmetry kept. On a coarser k-mesh that both codes took, VASP's gap with the supercell's PAW files differs from our DFT code's in HSE06 by +0.033 eV (+2.1%), and in DD-RSH-CAM by +0.042 eV (+2.6%). The conduction-band bottom is set by our DFT code's gap, so depths below it from VASP's cells would change by as much against VASP's own.", "DD-RSH-CAM's share of exact exchange comes from the electronic permittivity in r²SCAN, and wasn't made self-consistent. Fitted to the screening in the random-phase approximation on r²SCAN's bands, its inverse range is 1.40 Å⁻¹.", "The search can still miss a lower structure. In 91 settled defects of a random sample, twelve further random starting structures at each charge that they held lowered the least energy at some Fermi level by over 0.1 eV in 11, in r²SCAN's first supercell. The median of those falls was 0.4 eV (17% of the gap), and the largest 1.9 eV. Counting unstable charges too, 27 of 424 states fell by over 0.1 eV. This record's values include no such further random structures.", "To scale any error here, 0.1 eV is 6.3% of this crystal's gap in HSE06. The tests and other runs of ours that the methods' notes cite mostly used earlier builds of the programs."], "on r²SCAN+rVV10": ["Unless it is said below, a deep level stays put while those edges move, so its depth changes by that edge's shift.", "With r²SCAN+rVV10, VASP also relaxed the states that are stable or nearly so in a larger supercell, of 114 atoms whose images lie 13.8 Å apart, and corrected them likewise. That changed their energies by −0.12 eV at +1, −0.01 eV at 0, +0.01 eV at −1 and +0.02 eV at −2. In that cell they and the perfect crystal were last relaxed with four k-points in place of one, which by itself changed their energies by up to 0.01 eV, except that a state with a trapped or a widely spread carrier kept one, and takes that change from a state without it. The results include those changes, while the structures and the relaxation that follows a capture are the first cell's. Any other charge takes the change of the nearest one that was repeated. Counting from the valence-band top, the first cell alone gave (0/−1) not settled; (−1/−2) at 1.20 eV.", "The level (0/−1) isn't given: a further hole may well be held like the one before it, but this method can't show how deeply. It isn't known whether the defect can turn positive.", "At a charge of −2, it has 3 W at 2.54 Å, where S had 3 W at 2.41 Å. At a charge of −1, with one unpaired electron and 37% of the atoms' spin on one Si, it has 3 W at 2.47 Å, where S had 3 W at 2.41 Å.", "By the forces that set off that motion, the phonons' mean energy is 38 meV, and so the Huang–Rhys factor is 4.1. That makes the band 0.18 eV wide at half its height in the cold, and 0.23 eV at 300 K. The two states' parabolas cross 1.8 eV up, which is the classical barrier to capture without light. Any error in HSE06's gap passes into these energies. Stiff modes rule the phonons' mean energy, so the Huang–Rhys factor is a lower bound. In our tests of an earlier version of this method in GaN, emission peaks were 0.15 to 0.9 eV too low, or 4 to 26% of its gap.", "These further numbers aren't settled. By r²SCAN+rVV10's own states, at +1, 0, −1 and −2, (0/−1) lies 0.20 eV inside the valence band. A carrier in a wide orbital is counted from its band edge there, and moves with it from r²SCAN to HSE06. The energy of a hole in a wide orbital depends on the cell. At its one k-point, the perfect crystal's highest filled level lies 0.34 eV below the valence-band top. At a charge of −1 the search for a trapped hole found one that is bound by 0.46 eV, but only 16% of it lies on its leading atom. The distortion that traps the hole costs 0.25 eV, so that its light would peak at 0.88 eV.", "These numbers aren't settled, and are only for information. With the Fermi level at the valence-band top, the formation energy came out at 3.12 eV or less at a charge of 0. A bound isn't a run's energy, but that of the next charge with a weakly bound carrier added.", "With the Fermi level at the valence-band top, the formation energy is 3.56 eV at a charge of +1. By these runs that charge is never stable, and in a larger cell the defect may not keep it.", "The chemical potentials rest on energies at 0 K in r²SCAN+rVV10, by our DFT code, of the elements, the host and any competing phases, each relaxed within its symmetry and searched for lower magnetic states in small cells. Those phases were picked from lists of known and predicted crystals by earlier calculations and learned potentials' estimates, so one may have been missed. Unmeasured cells that seem to be only the host with a little of the guest weren't counted.", "The formation energy depends only on the difference between the two chemical potentials, and other pairs may give the same."], "on HSE06": ["Our DFT code then relaxed the perfect cell and five of the defect's structures in HSE06, on the same lattice but without dispersion forces. The perfect cell's atoms moved by up to 0.01 Å, which gained 0.04 eV, and the defect's structures were given the same moves beforehand. The valence-band top and the gap of 1.59 eV are HSE06's by our DFT code for the crystal's own cell, whose atoms were relaxed likewise, but on a k-mesh and with its symmetry kept. That widened the gap by 0.01 eV.", "A carrier that is widely spread in r²SCAN isn't shown to be localised in the hybrid. In so small a cell such a hole's exchange with itself and the size correction tend to make its level too deep, and it may really be shallow.", "At each structure's end our DFT code searched for a lower electronic state, with the net spin free. The atoms were held in that search, so it can miss a state that is lower only once they have moved. For the states that count it found none more than 0.03 eV lower.", "With r²SCAN+rVV10, VASP also relaxed the states that are stable or nearly so in a larger supercell, of 114 atoms whose images lie 13.8 Å apart, and corrected them likewise. That changed their energies by −0.12 eV at +1, −0.01 eV at 0, +0.01 eV at −1 and +0.02 eV at −2. In that cell they and the perfect crystal were last relaxed with four k-points in place of one, which by itself changed their energies by up to 0.01 eV, except that a state with a trapped or a widely spread carrier kept one, and takes that change from a state without it. HSE06 wasn't run in that cell, and its energies at those charges are given the same changes. Any other charge takes the change of the nearest one that was repeated.", "No positive state was found to be stable in the gap (though the crossing (+1/0) lies only 0.35 eV inside the valence band).", "At a charge of −2, it has 3 W at 2.53 Å, where S had 3 W at 2.40 Å. At a charge of −1, with one unpaired electron and 49% of the atoms' spin on one Si, it has 3 W at 2.46 Å, where S had 3 W at 2.40 Å. At a charge of 0, it has 3 W at 2.42 Å, where S had 3 W at 2.40 Å.", "The defect's own relaxation in HSE06 gained 0.01 eV at +1, 0.01 eV at 0, 0.01 eV at −1 and 0.00 eV at −2.", "The atoms then move, by 1.3 amu^½ Å in mass-weighted distance, and give 0.15 eV to phonons, so the emission peaks at 1.00 eV. By the forces that set off that motion, the phonons' mean energy is 40 meV, and so the Huang–Rhys factor is 3.9. That makes the band 0.18 eV wide at half its height in the cold, and 0.23 eV at 300 K. The two states' parabolas cross 1.6 eV up, which is the classical barrier to capture without light. Any error in HSE06's gap passes into these energies. Stiff modes rule the phonons' mean energy, so the Huang–Rhys factor is a lower bound. This hybrid's light, as it's calculated here, wasn't checked against measurement."], "on DD-RSH-CAM": ["Our DFT code then relaxed the perfect cell and five of the defect's structures in DD-RSH-CAM, on the same lattice but without dispersion forces. The perfect cell's atoms moved by up to 0.01 Å, which gained 0.03 eV, and the defect's structures were given the same moves beforehand. That widened the gap by 0.01 eV. DD-RSH-CAM's share of exact exchange falls from 100% at short range to 9% at long range, which is the inverse of the crystal's electronic permittivity, and is half way between at 0.3 Å. Where a band edge is made of d levels whose shell isn't full, DD-RSH-CAM's gap can be far too wide: by 1 to 3 eV in the monoxides from MnO to NiO (Liu et al., 2020, J. Phys.: Condens. Matter 32, 015502). In our tests it is 0.7 eV too wide in TiO₂, whose shell is empty, and in LiCoO₂, whose cobalt has no moment, it is 6.5 eV where HSE06 gives 4.2.", "A carrier that is widely spread in r²SCAN isn't shown to be localised in the hybrid. In so small a cell such a hole's exchange with itself and the size correction tend to make its level too deep, and it may really be shallow.", "At each structure's end our DFT code searched for a lower electronic state, with the net spin free. The atoms were held in that search, so it can miss a state that is lower only once they have moved. For the states that count it found none more than 0.03 eV lower.", "With r²SCAN+rVV10, VASP also relaxed the states that are stable or nearly so in a larger supercell, of 114 atoms whose images lie 13.8 Å apart, and corrected them likewise. That changed their energies by −0.12 eV at +1, −0.01 eV at 0, +0.01 eV at −1 and +0.02 eV at −2. In that cell they and the perfect crystal were last relaxed with four k-points in place of one, which by itself changed their energies by up to 0.01 eV, except that a state with a trapped or a widely spread carrier kept one, and takes that change from a state without it. DD-RSH-CAM wasn't run in that cell, and its energies at those charges are given the same changes. Any other charge takes the change of the nearest one that was repeated.", "As the Fermi level rises through the gap, the defect's charge goes from 0 to −1, then −2. (0/−1) lies 0.27 eV above the valence-band top and 1.35 eV below the conduction-band bottom. (−1/−2) lies 1.14 eV above the valence-band top and 0.48 eV below the conduction-band bottom. No positive state was found to be stable in the gap (though the crossing (+1/0) lies only 0.28 eV inside the valence band).", "That puts (−1/−2) 0.37 eV below HSE06's conduction-band bottom.", "At a charge of −2, it has 3 W at 2.54 Å, where S had 3 W at 2.40 Å. At a charge of −1, with one unpaired electron and 46% of the atoms' spin on one Si, it has 3 W at 2.46 Å, where S had 3 W at 2.40 Å. At a charge of 0, it has 3 W at 2.42 Å, where S had 3 W at 2.40 Å.", "The defect's own relaxation in DD-RSH-CAM gained 0.01 eV at +1, 0.01 eV at 0, 0.00 eV at −1 and 0.00 eV at −2.", "At a charge of −2 the defect can capture a hole from the valence-band top, which frees 1.14 eV. The atoms then move, by 1.3 amu^½ Å in mass-weighted distance, and give 0.13 eV to phonons, so the emission peaks at 1.01 eV. By the forces that set off that motion, the phonons' mean energy is 39 meV, and so the Huang–Rhys factor is 3.4. That makes the band 0.17 eV wide at half its height in the cold, and 0.21 eV at 300 K. The two states' parabolas cross 1.9 eV up, which is the classical barrier to capture without light. Any error in DD-RSH-CAM's gap passes into these energies. Stiff modes rule the phonons' mean energy, so the Huang–Rhys factor is a lower bound. This hybrid's light, as it's calculated here, wasn't checked against measurement."]}, "run_times": ["HSE06 single point, with a search for lower states, in our DFT code, 2 runs (54 atoms): 169 to 306 s each on 8 vCPUs (AMD EPYC).", "HSE06 relaxation, with a search for lower states, in our DFT code, 6 runs (54 atoms): 97 to 1,860 s each on 8 vCPUs (AMD EPYC, Intel Xeon).", "HSE06 band edges of the host in our DFT code (6 atoms): 5 s on 16 vCPUs (AMD EPYC).", "HSE06 relaxation of the host's own cell in our DFT code (6 atoms): 15 s on 8 vCPUs (AMD EPYC).", "HSE06 band edges of the host in our DFT code (6 atoms): 19 s on 8 vCPUs (AMD EPYC).", "DD-RSH-CAM single point, with a search for lower states, in our DFT code, 2 runs (54 atoms): 373 to 513 s each on 8 vCPUs (AMD EPYC, Intel Xeon).", "DD-RSH-CAM relaxation, with a search for lower states, in our DFT code, 6 runs (54 atoms): 121 to 3,459 s each on 8 vCPUs (AMD EPYC, Intel Xeon).", "DD-RSH-CAM band edges of the host in our DFT code (6 atoms): 8 s on 16 vCPUs (AMD EPYC).", "DD-RSH-CAM relaxation of the host's own cell in our DFT code (6 atoms): 13 s on 8 vCPUs (AMD EPYC).", "DD-RSH-CAM band edges of the host in our DFT code (6 atoms): 12 s on 8 vCPUs (AMD EPYC).", "HSE06 single point of a reference in our DFT code, 2 runs (2 to 32 atoms): 7 to 120 s each on 8 vCPUs (AMD EPYC, Intel Xeon).", "r²SCAN+rVV10 single point, with a search for lower states, in our DFT code, 3 runs (54 atoms): 24 to 106 s each on 8 vCPUs (AMD EPYC, Intel Xeon).", "r²SCAN+rVV10 single point of a reference in our DFT code, 2 runs (2 to 32 atoms): 5 to 7 s each on 8 vCPUs (AMD EPYC, Intel Xeon).", "G₀W₀ of the host in our DFT code (6 atoms): 26 s on 16 vCPUs (Intel Xeon).", "G₀W₀ of a doped supercell in our DFT code (54 atoms): 358 s on 16 vCPUs (Intel Xeon)."]}